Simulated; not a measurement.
{"series": "Dopants on 4.17% of the W sites of 2H-WSe₂ (6.7×10²⁰ cm⁻³)", "what_changes": "the dopant", "about": "These values are gathered from the members' own records, and the series may have further members that aren't given here. A pair of members is compared in the methods that have both. The methods disagree on it if two put it in opposite orders, each by more than any stated margin, and it's otherwise too close to tell if one is within that margin. Signs are counted likewise. A percentage is null where the mean size is within the margin. Agreement between methods doesn't show that they're right.", "quantities": [{"quantity": "free electrons for each dopant, with holes negative", "methods_and_checks": ["Plane-wave PAW calculations in VASP 6.6.1 (our patched build) of ordered supercells with the undoped lattice, on r²SCAN's structures (with rVV10 in a layered host), with no spin–orbit coupling. Our own script unfolds their bands onto the host's."], "members": [{"member": "Ti", "note": "In TASK and LAK it has a moment. In TASK and LAK its carriers are neither clearly free nor clearly bound. In TASK and LAK a band edge isn't well defined.", "r²SCAN": -2.0}, {"member": "V", "r²SCAN": -1.0, "LAK": -1.0}, {"member": "Cr", "note": "In r²SCAN, TASK and LAK it has a moment. In r²SCAN, TASK and LAK other states lie between the host's edges, so the cell's own gap is narrower.", "r²SCAN": 0.0, "TASK": 0.0, "LAK": 0.0}, {"member": "Mn", "note": "It lowers its site's symmetry to the point group mm2. Another site or form lies close, and the other methods might prefer it. In r²SCAN, TASK and LAK it has a moment. In r²SCAN, TASK and LAK a band edge isn't well defined.", "r²SCAN": 0.0, "TASK": 0.0, "LAK": 0.0}, {"member": "Fe", "note": "Another site or form lies close, and the other methods might prefer it. In r²SCAN, TASK and LAK it has a moment. In r²SCAN, TASK and LAK a band edge isn't well defined.", "r²SCAN": 0.0, "TASK": 0.0, "LAK": 0.0}, {"member": "Zr", "note": "In HSE06 and TASK its carriers are neither clearly free nor clearly bound. In HSE06 and TASK a band edge isn't well defined.", "r²SCAN": -2.0, "LAK": -2.0}, {"member": "Nb", "HSE06": -1.0, "r²SCAN": -1.0, "TASK": -1.0, "LAK": -1.0}, {"member": "Mo", "HSE06": 0.0, "r²SCAN": 0.0, "TASK": 0.0, "LAK": 0.0}, {"member": "Tc", "note": "It lowers its site's symmetry to the point group mm2. Another site or form lies close, and the other methods might prefer it. In r²SCAN, TASK and LAK it has a moment. In TASK a band edge isn't well defined. In r²SCAN and LAK other states lie between the host's edges, so the cell's own gap is narrower.", "r²SCAN": 0.0, "TASK": 0.0, "LAK": 0.0}, {"member": "Ru", "note": "It lowers its site's symmetry to the point group mm2. Another site or form lies close, and the other methods might prefer it. In HSE06, r²SCAN, TASK and LAK other states lie between the host's edges, so the cell's own gap is narrower.", "HSE06": 0.0, "r²SCAN": 0.0, "TASK": 0.0, "LAK": 0.0}, {"member": "Sn", "note": "Another site or form lies close, and the other methods might prefer it. In r²SCAN, TASK and LAK it has a moment. In TASK and LAK a band edge isn't well defined.", "r²SCAN": 0.0, "TASK": 0.0, "LAK": 0.0}, {"member": "Hf", "note": "In HSE06 and TASK its carriers are neither clearly free nor clearly bound. In HSE06 and TASK a band edge isn't well defined.", "r²SCAN": -2.0, "LAK": -2.0}, {"member": "Ta", "HSE06": -1.0, "r²SCAN": -1.0, "TASK": -1.0, "LAK": -1.0}, {"member": "Re", "note": "It lowers its site's symmetry to the point group mm2. Another site or form lies close, and the other methods might prefer it. In r²SCAN, TASK and LAK it has a moment. In r²SCAN, TASK and LAK other states lie between the host's edges, so the cell's own gap is narrower.", "r²SCAN": 0.0, "TASK": 0.0, "LAK": 0.0}, {"member": "Os", "note": "It lowers its site's symmetry to the point group mm2. In HSE06, r²SCAN, TASK and LAK other states lie between the host's edges, so the cell's own gap is narrower.", "HSE06": 0.0, "r²SCAN": 0.0, "TASK": 0.0, "LAK": 0.0}], "agreement": {"margin": 0.15, "all methods": {"on_each_member's_sign": {"agree": 5, "disagree": 0, "too_close_to_tell": 9}, "on_each_pair's_order": {"agree": 51, "disagree": 0, "too_close_to_tell": 40}}, "LAK against r²SCAN": {"on_each_member's_sign": {"agree": 5, "disagree": 0, "too_close_to_tell": 9}, "on_each_pair's_order": {"agree": 51, "disagree": 0, "too_close_to_tell": 40}, "mean_difference": 0.0, "mean_absolute_difference_as_percent_of_the_mean_size": 0.0, "mean_absolute_difference_in_changes_between_members_as_percent_of_their_mean_size": 0.0}, "TASK against r²SCAN": {"on_each_member's_sign": {"agree": 2, "disagree": 0, "too_close_to_tell": 9}, "on_each_pair's_order": {"agree": 18, "disagree": 0, "too_close_to_tell": 37}, "mean_difference": 0.0, "mean_absolute_difference_as_percent_of_the_mean_size": 0.0, "mean_absolute_difference_in_changes_between_members_as_percent_of_their_mean_size": 0.0}, "HSE06 against r²SCAN": {"on_each_member's_sign": {"agree": 2, "disagree": 0, "too_close_to_tell": 3}, "on_each_pair's_order": {"agree": 6, "disagree": 0, "too_close_to_tell": 4}, "mean_difference": 0.0, "mean_absolute_difference_as_percent_of_the_mean_size": 0.0, "mean_absolute_difference_in_changes_between_members_as_percent_of_their_mean_size": 0.0}}}, {"quantity": "the gap between the cell's own filled and empty bands, at the undoped lattice, in eV", "methods_and_checks": ["Plane-wave PAW calculations in VASP 6.6.1 (our patched build) of ordered supercells with the undoped lattice, on r²SCAN's structures (with rVV10 in a layered host), with no spin–orbit coupling. Our own script unfolds their bands onto the host's. It's over the k-points that were run, and counts the dopant's own bands. It's negative where they overlap, and isn't given where the carriers are clearly free or a band is partly filled."], "members": [{"member": "Ti", "note": "In TASK and LAK it has a moment. In TASK and LAK its carriers are neither clearly free nor clearly bound. In TASK and LAK a band edge isn't well defined."}, {"member": "Cr", "note": "In r²SCAN, TASK and LAK it has a moment. In r²SCAN, TASK and LAK other states lie between the host's edges, so the cell's own gap is narrower.", "r²SCAN": 0.647, "TASK": 0.791, "LAK": 0.771}, {"member": "Mn", "note": "It lowers its site's symmetry to the point group mm2. Another site or form lies close, and the other methods might prefer it. In r²SCAN, TASK and LAK it has a moment. In r²SCAN, TASK and LAK a band edge isn't well defined.", "r²SCAN": 0.273, "TASK": 0.349, "LAK": 0.455}, {"member": "Fe", "note": "Another site or form lies close, and the other methods might prefer it. In r²SCAN, TASK and LAK it has a moment. In r²SCAN, TASK and LAK a band edge isn't well defined.", "r²SCAN": 0.251, "TASK": 0.558, "LAK": 0.519}, {"member": "Zr", "note": "In HSE06 and TASK its carriers are neither clearly free nor clearly bound. In HSE06 and TASK a band edge isn't well defined."}, {"member": "Mo", "HSE06": 1.489, "r²SCAN": 1.125, "TASK": 1.373, "LAK": 1.189}, {"member": "Tc", "note": "It lowers its site's symmetry to the point group mm2. Another site or form lies close, and the other methods might prefer it. In r²SCAN, TASK and LAK it has a moment. In TASK a band edge isn't well defined. In r²SCAN and LAK other states lie between the host's edges, so the cell's own gap is narrower.", "r²SCAN": 0.198, "TASK": 0.288, "LAK": 0.38}, {"member": "Ru", "note": "It lowers its site's symmetry to the point group mm2. Another site or form lies close, and the other methods might prefer it. In HSE06, r²SCAN, TASK and LAK other states lie between the host's edges, so the cell's own gap is narrower.", "HSE06": 0.835, "r²SCAN": 0.398, "TASK": 0.512, "LAK": 0.485}, {"member": "Sn", "note": "Another site or form lies close, and the other methods might prefer it. In r²SCAN, TASK and LAK it has a moment. In TASK and LAK a band edge isn't well defined."}, {"member": "Hf", "note": "In HSE06 and TASK its carriers are neither clearly free nor clearly bound. In HSE06 and TASK a band edge isn't well defined."}, {"member": "Re", "note": "It lowers its site's symmetry to the point group mm2. Another site or form lies close, and the other methods might prefer it. In r²SCAN, TASK and LAK it has a moment. In r²SCAN, TASK and LAK other states lie between the host's edges, so the cell's own gap is narrower.", "r²SCAN": 0.062, "TASK": 0.21, "LAK": 0.304}, {"member": "Os", "note": "It lowers its site's symmetry to the point group mm2. In HSE06, r²SCAN, TASK and LAK other states lie between the host's edges, so the cell's own gap is narrower.", "HSE06": 0.891, "r²SCAN": 0.444, "TASK": 0.587, "LAK": 0.532}], "agreement": {"margin": 0.01, "all methods": {"on_each_member's_sign": {"agree": 8, "disagree": 0}, "on_each_pair's_order": {"agree": 26, "disagree": 2}}, "TASK against r²SCAN": {"on_each_member's_sign": {"agree": 8, "disagree": 0}, "on_each_pair's_order": {"agree": 26, "disagree": 2}, "mean_difference": 0.159, "mean_absolute_difference_as_percent_of_the_mean_size": 37.4, "mean_absolute_difference_in_changes_between_members_as_percent_of_their_mean_size": 24.2}, "LAK against r²SCAN": {"on_each_member's_sign": {"agree": 8, "disagree": 0}, "on_each_pair's_order": {"agree": 26, "disagree": 2}, "mean_difference": 0.155, "mean_absolute_difference_as_percent_of_the_mean_size": 36.4, "mean_absolute_difference_in_changes_between_members_as_percent_of_their_mean_size": 24.5}, "HSE06 against r²SCAN": {"on_each_member's_sign": {"agree": 3, "disagree": 0}, "on_each_pair's_order": {"agree": 3, "disagree": 0}, "mean_difference": 0.416, "mean_absolute_difference_as_percent_of_the_mean_size": 63.4, "mean_absolute_difference_in_changes_between_members_as_percent_of_their_mean_size": 11.4}}}, {"quantity": "the change in the gap between the host's band edges, at the undoped lattice, in eV", "methods_and_checks": ["Plane-wave PAW calculations in VASP 6.6.1 (our patched build) of ordered supercells with the undoped lattice, on r²SCAN's structures (with rVV10 in a layered host), with no spin–orbit coupling. Our own script unfolds their bands onto the host's. None of these functionals has the carriers' dynamical screening, which narrows a real doped crystal's gap, and only the hybrid has part of their exchange. The gap's narrowing by carriers missed our check: for Si in β-Ga₂O₃ and Zn in GaAs, HSE06 gave only about 12% of that inferred from measurements, and the meta-GGAs about 5%. For 11 isovalent dopants in tetrahedral hosts and In₂O₃, HSE06's change of gap, with the lattice free, always had the measured sign, and a median error of 0.02 eV, or 18% (15 to 34% in the meta-GGAs). It missed our check on the differences between one host's dopants. The array's shape matters. For 147 dopants in two shapes of cell, scaled to one concentration, r²SCAN's change of gap differed by a median of 0.012 eV (28% of it), and for one in ten by over 0.04 eV, or more than its own size. The edges are the host's own, at Γ and at 0.54 of the way from Γ to K, and each is the mean of any states that the dopant splits, at one k-point of the cell. Its own states, a split-off one or another valley may lie further into the gap."], "members": [{"member": "Ti", "note": "In TASK and LAK it has a moment. In TASK and LAK its carriers are neither clearly free nor clearly bound. In TASK and LAK a band edge isn't well defined.", "r²SCAN": -0.095}, {"member": "V", "r²SCAN": -0.049, "LAK": -0.058}, {"member": "Cr", "note": "In r²SCAN, TASK and LAK it has a moment. In r²SCAN, TASK and LAK other states lie between the host's edges, so the cell's own gap is narrower.", "r²SCAN": 0.023, "TASK": 0.098, "LAK": 0.07}, {"member": "Mn", "note": "It lowers its site's symmetry to the point group mm2. Another site or form lies close, and the other methods might prefer it. In r²SCAN, TASK and LAK it has a moment. In r²SCAN, TASK and LAK a band edge isn't well defined."}, {"member": "Fe", "note": "Another site or form lies close, and the other methods might prefer it. In r²SCAN, TASK and LAK it has a moment. In r²SCAN, TASK and LAK a band edge isn't well defined."}, {"member": "Zr", "note": "In HSE06 and TASK its carriers are neither clearly free nor clearly bound. In HSE06 and TASK a band edge isn't well defined.", "r²SCAN": -0.082, "LAK": -0.094}, {"member": "Nb", "HSE06": -0.072, "r²SCAN": -0.036, "TASK": -0.047, "LAK": -0.042}, {"member": "Mo", "HSE06": -0.004, "r²SCAN": -0.006, "TASK": -0.009, "LAK": -0.006}, {"member": "Tc", "note": "It lowers its site's symmetry to the point group mm2. Another site or form lies close, and the other methods might prefer it. In r²SCAN, TASK and LAK it has a moment. In TASK a band edge isn't well defined. In r²SCAN and LAK other states lie between the host's edges, so the cell's own gap is narrower.", "r²SCAN": 0.02, "LAK": 0.025}, {"member": "Ru", "note": "It lowers its site's symmetry to the point group mm2. Another site or form lies close, and the other methods might prefer it. In HSE06, r²SCAN, TASK and LAK other states lie between the host's edges, so the cell's own gap is narrower.", "HSE06": 0.06, "r²SCAN": 0.038, "TASK": 0.111, "LAK": 0.047}, {"member": "Sn", "note": "Another site or form lies close, and the other methods might prefer it. In r²SCAN, TASK and LAK it has a moment. In TASK and LAK a band edge isn't well defined.", "r²SCAN": 0.1}, {"member": "Hf", "note": "In HSE06 and TASK its carriers are neither clearly free nor clearly bound. In HSE06 and TASK a band edge isn't well defined.", "r²SCAN": -0.079, "LAK": -0.092}, {"member": "Ta", "HSE06": -0.07, "r²SCAN": -0.034, "TASK": -0.047, "LAK": -0.041}, {"member": "Re", "note": "It lowers its site's symmetry to the point group mm2. Another site or form lies close, and the other methods might prefer it. In r²SCAN, TASK and LAK it has a moment. In r²SCAN, TASK and LAK other states lie between the host's edges, so the cell's own gap is narrower.", "r²SCAN": 0.018, "TASK": 0.0, "LAK": 0.023}, {"member": "Os", "note": "It lowers its site's symmetry to the point group mm2. In HSE06, r²SCAN, TASK and LAK other states lie between the host's edges, so the cell's own gap is narrower.", "HSE06": 0.047, "r²SCAN": 0.026, "TASK": 0.095, "LAK": 0.033}], "agreement": {"margin": 0.01, "all methods": {"on_each_member's_sign": {"agree": 9, "disagree": 0, "too_close_to_tell": 2}, "on_each_pair's_order": {"agree": 45, "disagree": 1, "too_close_to_tell": 9}}, "LAK against r²SCAN": {"on_each_member's_sign": {"agree": 10, "disagree": 0, "too_close_to_tell": 1}, "on_each_pair's_order": {"agree": 46, "disagree": 1, "too_close_to_tell": 8}, "mean_difference": 0.00236, "mean_absolute_difference_as_percent_of_the_mean_size": 29.2, "mean_absolute_difference_in_changes_between_members_as_percent_of_their_mean_size": 33.4}, "TASK against r²SCAN": {"on_each_member's_sign": {"agree": 5, "disagree": 0, "too_close_to_tell": 2}, "on_each_pair's_order": {"agree": 16, "disagree": 0, "too_close_to_tell": 5}, "mean_difference": 0.0246, "mean_absolute_difference_as_percent_of_the_mean_size": 144.8, "mean_absolute_difference_in_changes_between_members_as_percent_of_their_mean_size": 143.1}, "HSE06 against r²SCAN": {"on_each_member's_sign": {"agree": 4, "disagree": 0, "too_close_to_tell": 1}, "on_each_pair's_order": {"agree": 9, "disagree": 0, "too_close_to_tell": 1}, "mean_difference": -0.0054, "mean_absolute_difference_as_percent_of_the_mean_size": 83.6, "mean_absolute_difference_in_changes_between_members_as_percent_of_their_mean_size": 83.2}}}, {"quantity": "the change in the gap once the lattice is free, in eV", "methods_and_checks": ["Plane-wave PAW calculations in VASP 6.6.1 (our patched build) of ordered supercells with the undoped lattice, on r²SCAN's structures (with rVV10 in a layered host), with no spin–orbit coupling. Our own script unfolds their bands onto the host's. None of these functionals has the carriers' dynamical screening, which narrows a real doped crystal's gap, and only the hybrid has part of their exchange. The gap's narrowing by carriers missed our check: for Si in β-Ga₂O₃ and Zn in GaAs, HSE06 gave only about 12% of that inferred from measurements, and the meta-GGAs about 5%. For 11 isovalent dopants in tetrahedral hosts and In₂O₃, HSE06's change of gap, with the lattice free, always had the measured sign, and a median error of 0.02 eV, or 18% (15 to 34% in the meta-GGAs). It missed our check on the differences between one host's dopants. The array's shape matters. For 147 dopants in two shapes of cell, scaled to one concentration, r²SCAN's change of gap differed by a median of 0.012 eV (28% of it), and for one in ten by over 0.04 eV, or more than its own size. The edges are the host's own, at Γ and at 0.54 of the way from Γ to K, and each is the mean of any states that the dopant splits, at one k-point of the cell. Its own states, a split-off one or another valley may lie further into the gap. To that is added the undoped host's change of gap, in r²SCAN+rVV10, under the strain that would free the doped cell."], "members": [{"member": "Ti", "note": "In TASK and LAK it has a moment. In TASK and LAK its carriers are neither clearly free nor clearly bound. In TASK and LAK a band edge isn't well defined.", "r²SCAN": -0.133}, {"member": "V", "r²SCAN": -0.082, "LAK": -0.09}, {"member": "Cr", "note": "In r²SCAN, TASK and LAK it has a moment. In r²SCAN, TASK and LAK other states lie between the host's edges, so the cell's own gap is narrower.", "r²SCAN": 0.018, "TASK": 0.092, "LAK": 0.064}, {"member": "Mn", "note": "It lowers its site's symmetry to the point group mm2. Another site or form lies close, and the other methods might prefer it. In r²SCAN, TASK and LAK it has a moment. In r²SCAN, TASK and LAK a band edge isn't well defined."}, {"member": "Fe", "note": "Another site or form lies close, and the other methods might prefer it. In r²SCAN, TASK and LAK it has a moment. In r²SCAN, TASK and LAK a band edge isn't well defined."}, {"member": "Zr", "note": "In HSE06 and TASK its carriers are neither clearly free nor clearly bound. In HSE06 and TASK a band edge isn't well defined.", "r²SCAN": -0.124, "LAK": -0.136}, {"member": "Nb", "HSE06": -0.103, "r²SCAN": -0.067, "TASK": -0.079, "LAK": -0.074}, {"member": "Mo", "HSE06": -0.004, "r²SCAN": -0.006, "TASK": -0.01, "LAK": -0.007}, {"member": "Tc", "note": "It lowers its site's symmetry to the point group mm2. Another site or form lies close, and the other methods might prefer it. In r²SCAN, TASK and LAK it has a moment. In TASK a band edge isn't well defined. In r²SCAN and LAK other states lie between the host's edges, so the cell's own gap is narrower.", "r²SCAN": 0.016, "LAK": 0.022}, {"member": "Ru", "note": "It lowers its site's symmetry to the point group mm2. Another site or form lies close, and the other methods might prefer it. In HSE06, r²SCAN, TASK and LAK other states lie between the host's edges, so the cell's own gap is narrower.", "HSE06": 0.054, "r²SCAN": 0.032, "TASK": 0.105, "LAK": 0.041}, {"member": "Sn", "note": "Another site or form lies close, and the other methods might prefer it. In r²SCAN, TASK and LAK it has a moment. In TASK and LAK a band edge isn't well defined.", "r²SCAN": 0.08}, {"member": "Hf", "note": "In HSE06 and TASK its carriers are neither clearly free nor clearly bound. In HSE06 and TASK a band edge isn't well defined.", "r²SCAN": -0.119, "LAK": -0.132}, {"member": "Ta", "HSE06": -0.101, "r²SCAN": -0.065, "TASK": -0.078, "LAK": -0.073}, {"member": "Re", "note": "It lowers its site's symmetry to the point group mm2. Another site or form lies close, and the other methods might prefer it. In r²SCAN, TASK and LAK it has a moment. In r²SCAN, TASK and LAK other states lie between the host's edges, so the cell's own gap is narrower.", "r²SCAN": 0.016, "TASK": -0.002, "LAK": 0.021}, {"member": "Os", "note": "It lowers its site's symmetry to the point group mm2. In HSE06, r²SCAN, TASK and LAK other states lie between the host's edges, so the cell's own gap is narrower.", "HSE06": 0.044, "r²SCAN": 0.023, "TASK": 0.092, "LAK": 0.029}], "agreement": {"margin": 0.01, "all methods": {"on_each_member's_sign": {"agree": 9, "disagree": 0, "too_close_to_tell": 2}, "on_each_pair's_order": {"agree": 44, "disagree": 1, "too_close_to_tell": 10}}, "LAK against r²SCAN": {"on_each_member's_sign": {"agree": 10, "disagree": 0, "too_close_to_tell": 1}, "on_each_pair's_order": {"agree": 45, "disagree": 1, "too_close_to_tell": 9}, "mean_difference": 0.00209, "mean_absolute_difference_as_percent_of_the_mean_size": 21.3, "mean_absolute_difference_in_changes_between_members_as_percent_of_their_mean_size": 24.3}, "TASK against r²SCAN": {"on_each_member's_sign": {"agree": 5, "disagree": 0, "too_close_to_tell": 2}, "on_each_pair's_order": {"agree": 15, "disagree": 0, "too_close_to_tell": 6}, "mean_difference": 0.0241, "mean_absolute_difference_as_percent_of_the_mean_size": 115.9, "mean_absolute_difference_in_changes_between_members_as_percent_of_their_mean_size": 106.4}, "HSE06 against r²SCAN": {"on_each_member's_sign": {"agree": 4, "disagree": 0, "too_close_to_tell": 1}, "on_each_pair's_order": {"agree": 8, "disagree": 0, "too_close_to_tell": 2}, "mean_difference": -0.0054, "mean_absolute_difference_as_percent_of_the_mean_size": 60.6, "mean_absolute_difference_in_changes_between_members_as_percent_of_their_mean_size": 60.5}}}, {"quantity": "the lattice's mean linear strain over the dopants' density, in Å³", "methods_and_checks": [{"for": ["Ti", "V", "Zr", "Nb", "Hf", "Ta"], "about": "r²SCAN+rVV10 in VASP 6.6.1 (our patched build): the stress of an ordered supercell, relaxed at the undoped lattice, over the host's stiffness. Against measured lattices, for 17 dopants in Si, Ge, diamond, GaAs, GaSb and two oxides, the median error in the strain over the dopants' density was 0.25 Å³, or 9%, with every sign right, which passed our check. In those oxides, Nb's in SrTiO₃ was 1% too large, and Sn's in In₂O₃ 37% too small. It has no layered host. "}, {"for": ["Cr", "Mn", "Fe", "Mo", "Tc", "Ru", "Sn", "Re", "Os"], "about": "r²SCAN+rVV10 in VASP 6.6.1 (our patched build): the stress of an ordered supercell, relaxed at the undoped lattice, over the host's stiffness. Against measured lattices, for 17 dopants in Si, Ge, diamond, GaAs, GaSb and two oxides, the median error in the strain over the dopants' density was 0.25 Å³, or 9%, with every sign right, which passed our check. In those oxides, Nb's in SrTiO₃ was 1% too large, and Sn's in In₂O₃ 37% too small. It has no layered host."}], "members": [{"member": "Ti", "note": "In TASK and LAK it has a moment. In TASK and LAK its carriers are neither clearly free nor clearly bound. In TASK and LAK a band edge isn't well defined.", "r²SCAN+rVV10": 0.03}, {"member": "V", "r²SCAN+rVV10": -1.98}, {"member": "Cr", "note": "In r²SCAN, TASK and LAK it has a moment. In r²SCAN, TASK and LAK other states lie between the host's edges, so the cell's own gap is narrower.", "r²SCAN+rVV10": -0.83}, {"member": "Mn", "note": "It lowers its site's symmetry to the point group mm2. Another site or form lies close, and the other methods might prefer it. In r²SCAN, TASK and LAK it has a moment. In r²SCAN, TASK and LAK a band edge isn't well defined.", "r²SCAN+rVV10": -0.29}, {"member": "Fe", "note": "Another site or form lies close, and the other methods might prefer it. In r²SCAN, TASK and LAK it has a moment. In r²SCAN, TASK and LAK a band edge isn't well defined.", "r²SCAN+rVV10": 0.61}, {"member": "Zr", "note": "In HSE06 and TASK its carriers are neither clearly free nor clearly bound. In HSE06 and TASK a band edge isn't well defined.", "r²SCAN+rVV10": 2.53}, {"member": "Nb", "r²SCAN+rVV10": -0.09}, {"member": "Mo", "r²SCAN+rVV10": 0.04}, {"member": "Tc", "note": "It lowers its site's symmetry to the point group mm2. Another site or form lies close, and the other methods might prefer it. In r²SCAN, TASK and LAK it has a moment. In TASK a band edge isn't well defined. In r²SCAN and LAK other states lie between the host's edges, so the cell's own gap is narrower.", "r²SCAN+rVV10": -0.01}, {"member": "Ru", "note": "It lowers its site's symmetry to the point group mm2. Another site or form lies close, and the other methods might prefer it. In HSE06, r²SCAN, TASK and LAK other states lie between the host's edges, so the cell's own gap is narrower.", "r²SCAN+rVV10": 0.43}, {"member": "Sn", "note": "Another site or form lies close, and the other methods might prefer it. In r²SCAN, TASK and LAK it has a moment. In TASK and LAK a band edge isn't well defined.", "r²SCAN+rVV10": 6.02}, {"member": "Hf", "note": "In HSE06 and TASK its carriers are neither clearly free nor clearly bound. In HSE06 and TASK a band edge isn't well defined.", "r²SCAN+rVV10": 2.02}, {"member": "Ta", "r²SCAN+rVV10": -0.17}, {"member": "Re", "note": "It lowers its site's symmetry to the point group mm2. Another site or form lies close, and the other methods might prefer it. In r²SCAN, TASK and LAK it has a moment. In r²SCAN, TASK and LAK other states lie between the host's edges, so the cell's own gap is narrower.", "r²SCAN+rVV10": -0.06}, {"member": "Os", "note": "It lowers its site's symmetry to the point group mm2. In HSE06, r²SCAN, TASK and LAK other states lie between the host's edges, so the cell's own gap is narrower.", "r²SCAN+rVV10": 0.59}]}, {"quantity": "the strain across c over the dopants' density, in Å³", "methods_and_checks": [{"for": ["Ti", "V", "Zr", "Nb", "Hf", "Ta"], "about": "r²SCAN+rVV10 in VASP 6.6.1 (our patched build): the stress of an ordered supercell, relaxed at the undoped lattice, over the host's stiffness. Against measured lattices, for 17 dopants in Si, Ge, diamond, GaAs, GaSb and two oxides, the median error in the strain over the dopants' density was 0.25 Å³, or 9%, with every sign right, which passed our check. In those oxides, Nb's in SrTiO₃ was 1% too large, and Sn's in In₂O₃ 37% too small. It has no layered host. "}, {"for": ["Cr", "Mn", "Fe", "Mo", "Tc", "Ru", "Sn", "Re", "Os"], "about": "r²SCAN+rVV10 in VASP 6.6.1 (our patched build): the stress of an ordered supercell, relaxed at the undoped lattice, over the host's stiffness. Against measured lattices, for 17 dopants in Si, Ge, diamond, GaAs, GaSb and two oxides, the median error in the strain over the dopants' density was 0.25 Å³, or 9%, with every sign right, which passed our check. In those oxides, Nb's in SrTiO₃ was 1% too large, and Sn's in In₂O₃ 37% too small. It has no layered host."}], "members": [{"member": "Ti", "note": "In TASK and LAK it has a moment. In TASK and LAK its carriers are neither clearly free nor clearly bound. In TASK and LAK a band edge isn't well defined.", "r²SCAN+rVV10": 5.43}, {"member": "V", "r²SCAN+rVV10": 1.88}, {"member": "Cr", "note": "In r²SCAN, TASK and LAK it has a moment. In r²SCAN, TASK and LAK other states lie between the host's edges, so the cell's own gap is narrower.", "r²SCAN+rVV10": -0.32}, {"member": "Mn", "note": "It lowers its site's symmetry to the point group mm2. Another site or form lies close, and the other methods might prefer it. In r²SCAN, TASK and LAK it has a moment. In r²SCAN, TASK and LAK a band edge isn't well defined.", "r²SCAN+rVV10": 0.83}, {"member": "Fe", "note": "Another site or form lies close, and the other methods might prefer it. In r²SCAN, TASK and LAK it has a moment. In r²SCAN, TASK and LAK a band edge isn't well defined.", "r²SCAN+rVV10": 2.39}, {"member": "Zr", "note": "In HSE06 and TASK its carriers are neither clearly free nor clearly bound. In HSE06 and TASK a band edge isn't well defined.", "r²SCAN+rVV10": 9.34}, {"member": "Nb", "r²SCAN+rVV10": 4.36}, {"member": "Mo", "r²SCAN+rVV10": 0.15}, {"member": "Tc", "note": "It lowers its site's symmetry to the point group mm2. Another site or form lies close, and the other methods might prefer it. In r²SCAN, TASK and LAK it has a moment. In TASK a band edge isn't well defined. In r²SCAN and LAK other states lie between the host's edges, so the cell's own gap is narrower.", "r²SCAN+rVV10": 0.49}, {"member": "Ru", "note": "It lowers its site's symmetry to the point group mm2. Another site or form lies close, and the other methods might prefer it. In HSE06, r²SCAN, TASK and LAK other states lie between the host's edges, so the cell's own gap is narrower.", "r²SCAN+rVV10": 1.4}, {"member": "Sn", "note": "Another site or form lies close, and the other methods might prefer it. In r²SCAN, TASK and LAK it has a moment. In TASK and LAK a band edge isn't well defined.", "r²SCAN+rVV10": 11.11}, {"member": "Hf", "note": "In HSE06 and TASK its carriers are neither clearly free nor clearly bound. In HSE06 and TASK a band edge isn't well defined.", "r²SCAN+rVV10": 8.43}, {"member": "Ta", "r²SCAN+rVV10": 4.18}, {"member": "Re", "note": "It lowers its site's symmetry to the point group mm2. Another site or form lies close, and the other methods might prefer it. In r²SCAN, TASK and LAK it has a moment. In r²SCAN, TASK and LAK other states lie between the host's edges, so the cell's own gap is narrower.", "r²SCAN+rVV10": 0.25}, {"member": "Os", "note": "It lowers its site's symmetry to the point group mm2. In HSE06, r²SCAN, TASK and LAK other states lie between the host's edges, so the cell's own gap is narrower.", "r²SCAN+rVV10": 1.27}]}, {"quantity": "the strain along c over the dopants' density, in Å³", "methods_and_checks": [{"for": ["Ti", "V", "Zr", "Nb", "Hf", "Ta"], "about": "r²SCAN+rVV10 in VASP 6.6.1 (our patched build): the stress of an ordered supercell, relaxed at the undoped lattice, over the host's stiffness. Against measured lattices, for 17 dopants in Si, Ge, diamond, GaAs, GaSb and two oxides, the median error in the strain over the dopants' density was 0.25 Å³, or 9%, with every sign right, which passed our check. In those oxides, Nb's in SrTiO₃ was 1% too large, and Sn's in In₂O₃ 37% too small. It has no layered host. "}, {"for": ["Cr", "Mn", "Fe", "Mo", "Tc", "Ru", "Sn", "Re", "Os"], "about": "r²SCAN+rVV10 in VASP 6.6.1 (our patched build): the stress of an ordered supercell, relaxed at the undoped lattice, over the host's stiffness. Against measured lattices, for 17 dopants in Si, Ge, diamond, GaAs, GaSb and two oxides, the median error in the strain over the dopants' density was 0.25 Å³, or 9%, with every sign right, which passed our check. In those oxides, Nb's in SrTiO₃ was 1% too large, and Sn's in In₂O₃ 37% too small. It has no layered host."}], "members": [{"member": "Ti", "note": "In TASK and LAK it has a moment. In TASK and LAK its carriers are neither clearly free nor clearly bound. In TASK and LAK a band edge isn't well defined.", "r²SCAN+rVV10": -10.78}, {"member": "V", "r²SCAN+rVV10": -9.72}, {"member": "Cr", "note": "In r²SCAN, TASK and LAK it has a moment. In r²SCAN, TASK and LAK other states lie between the host's edges, so the cell's own gap is narrower.", "r²SCAN+rVV10": -1.85}, {"member": "Mn", "note": "It lowers its site's symmetry to the point group mm2. Another site or form lies close, and the other methods might prefer it. In r²SCAN, TASK and LAK it has a moment. In r²SCAN, TASK and LAK a band edge isn't well defined.", "r²SCAN+rVV10": -2.54}, {"member": "Fe", "note": "Another site or form lies close, and the other methods might prefer it. In r²SCAN, TASK and LAK it has a moment. In r²SCAN, TASK and LAK a band edge isn't well defined.", "r²SCAN+rVV10": -2.97}, {"member": "Zr", "note": "In HSE06 and TASK its carriers are neither clearly free nor clearly bound. In HSE06 and TASK a band edge isn't well defined.", "r²SCAN+rVV10": -11.08}, {"member": "Nb", "r²SCAN+rVV10": -9.0}, {"member": "Mo", "r²SCAN+rVV10": -0.19}, {"member": "Tc", "note": "It lowers its site's symmetry to the point group mm2. Another site or form lies close, and the other methods might prefer it. In r²SCAN, TASK and LAK it has a moment. In TASK a band edge isn't well defined. In r²SCAN and LAK other states lie between the host's edges, so the cell's own gap is narrower.", "r²SCAN+rVV10": -1.01}, {"member": "Ru", "note": "It lowers its site's symmetry to the point group mm2. Another site or form lies close, and the other methods might prefer it. In HSE06, r²SCAN, TASK and LAK other states lie between the host's edges, so the cell's own gap is narrower.", "r²SCAN+rVV10": -1.51}, {"member": "Sn", "note": "Another site or form lies close, and the other methods might prefer it. In r²SCAN, TASK and LAK it has a moment. In TASK and LAK a band edge isn't well defined.", "r²SCAN+rVV10": -4.15}, {"member": "Hf", "note": "In HSE06 and TASK its carriers are neither clearly free nor clearly bound. In HSE06 and TASK a band edge isn't well defined.", "r²SCAN+rVV10": -10.82}, {"member": "Ta", "r²SCAN+rVV10": -8.88}, {"member": "Re", "note": "It lowers its site's symmetry to the point group mm2. Another site or form lies close, and the other methods might prefer it. In r²SCAN, TASK and LAK it has a moment. In r²SCAN, TASK and LAK other states lie between the host's edges, so the cell's own gap is narrower.", "r²SCAN+rVV10": -0.67}, {"member": "Os", "note": "It lowers its site's symmetry to the point group mm2. In HSE06, r²SCAN, TASK and LAK other states lie between the host's edges, so the cell's own gap is narrower.", "r²SCAN+rVV10": -0.77}]}, {"quantity": "the Fermi level's depth into the valence band, in eV", "methods_and_checks": ["Plane-wave PAW calculations in VASP 6.6.1 (our patched build) of ordered supercells with the undoped lattice, on r²SCAN's structures (with rVV10 in a layered host), with no spin–orbit coupling. Our own script unfolds their bands onto the host's. The rise of the absorption edge, or of the Fermi level over the valence edge, missed our check: for 10 donors in oxides and GaN, HSE06's was always above the measured one, by a median of 0.24 eV, or 82%, and the meta-GGAs' by 0.23 to 0.29 eV. It had the right order in 39 of the 41 pairs of one lab's samples that differ by over 0.05 eV. Between two shapes of cell, for 120 donors and acceptors in r²SCAN, the dopant's effect on the Fermi level differed by a median of 0.006 eV (2% of its depth), and for one in ten by over 0.04 eV (9%). Its effect on the mass differed by under 4% of the mass for nine in ten. "], "members": [{"member": "V", "r²SCAN": 0.254, "LAK": 0.262}, {"member": "Nb", "HSE06": 0.282, "r²SCAN": 0.265, "TASK": 0.269, "LAK": 0.273}, {"member": "Ta", "HSE06": 0.276, "r²SCAN": 0.259, "TASK": 0.262, "LAK": 0.268}], "agreement": {"margin": 0.03, "all methods": {"on_each_member's_sign": {"agree": 3, "disagree": 0}, "on_each_pair's_order": {"agree": 0, "disagree": 0, "too_close_to_tell": 3}}, "LAK against r²SCAN": {"on_each_member's_sign": {"agree": 3, "disagree": 0}, "on_each_pair's_order": {"agree": 0, "disagree": 0, "too_close_to_tell": 3}, "mean_difference": 0.00833, "mean_absolute_difference_as_percent_of_the_mean_size": 3.2, "mean_absolute_difference_in_changes_between_members_as_percent_of_their_mean_size": null}, "HSE06 against r²SCAN": {"on_each_member's_sign": {"agree": 2, "disagree": 0}, "on_each_pair's_order": {"agree": 0, "disagree": 0, "too_close_to_tell": 1}, "mean_difference": 0.017, "mean_absolute_difference_as_percent_of_the_mean_size": 6.5, "mean_absolute_difference_in_changes_between_members_as_percent_of_their_mean_size": null}, "TASK against r²SCAN": {"on_each_member's_sign": {"agree": 2, "disagree": 0}, "on_each_pair's_order": {"agree": 0, "disagree": 0, "too_close_to_tell": 1}, "mean_difference": 0.0035, "mean_absolute_difference_as_percent_of_the_mean_size": 1.3, "mean_absolute_difference_in_changes_between_members_as_percent_of_their_mean_size": null}}}, {"quantity": "the holes' optical mass, in free electron masses", "methods_and_checks": ["Plane-wave PAW calculations in VASP 6.6.1 (our patched build) of ordered supercells with the undoped lattice, on r²SCAN's structures (with rVV10 in a layered host), with no spin–orbit coupling. Our own script unfolds their bands onto the host's. The masses missed our check against measured plasma energies: for 10 pairs of host and dopant, HSE06's median error was 32%, and the meta-GGAs' 19 to 34%. In HSE06, Mo in In₂O₃ got no mass, and counts as a miss. P in Ge was within 1%, Sn in In₂O₃ about 10% too light, C in GaAs 45% too heavy, and Nb in SrTiO₃ 65% too light. Two labs' masses for Al in ZnO themselves differ by a factor of 1.8. Between two shapes of cell, for 120 donors and acceptors in r²SCAN, the dopant's effect on the Fermi level differed by a median of 0.006 eV (2% of its depth), and for one in ten by over 0.04 eV (9%). Its effect on the mass differed by under 4% of the mass for nine in ten."], "members": [{"member": "V", "r²SCAN": 0.897, "LAK": 0.867}, {"member": "Nb", "HSE06": 0.756, "r²SCAN": 0.863, "TASK": 0.823, "LAK": 0.832}, {"member": "Ta", "HSE06": 0.763, "r²SCAN": 0.871, "TASK": 0.833, "LAK": 0.841}], "agreement": {"margin": 0.07, "all methods": {"on_each_member's_sign": {"agree": 3, "disagree": 0}, "on_each_pair's_order": {"agree": 0, "disagree": 0, "too_close_to_tell": 3}}, "LAK against r²SCAN": {"on_each_member's_sign": {"agree": 3, "disagree": 0}, "on_each_pair's_order": {"agree": 0, "disagree": 0, "too_close_to_tell": 3}, "mean_difference": -0.0303, "mean_absolute_difference_as_percent_of_the_mean_size": 3.5, "mean_absolute_difference_in_changes_between_members_as_percent_of_their_mean_size": null}, "HSE06 against r²SCAN": {"on_each_member's_sign": {"agree": 2, "disagree": 0}, "on_each_pair's_order": {"agree": 0, "disagree": 0, "too_close_to_tell": 1}, "mean_difference": -0.107, "mean_absolute_difference_as_percent_of_the_mean_size": 12.4, "mean_absolute_difference_in_changes_between_members_as_percent_of_their_mean_size": null}, "TASK against r²SCAN": {"on_each_member's_sign": {"agree": 2, "disagree": 0}, "on_each_pair's_order": {"agree": 0, "disagree": 0, "too_close_to_tell": 1}, "mean_difference": -0.039, "mean_absolute_difference_as_percent_of_the_mean_size": 4.5, "mean_absolute_difference_in_changes_between_members_as_percent_of_their_mean_size": null}}}, {"quantity": "the holes' optical mass over that of the undoped host's rigid bands with as many, less one, in %", "methods_and_checks": ["Plane-wave PAW calculations in VASP 6.6.1 (our patched build) of ordered supercells with the undoped lattice, on r²SCAN's structures (with rVV10 in a layered host), with no spin–orbit coupling. Our own script unfolds their bands onto the host's. Between two shapes of cell, for 120 donors and acceptors in r²SCAN, the dopant's effect on the Fermi level differed by a median of 0.006 eV (2% of its depth), and for one in ten by over 0.04 eV (9%). Its effect on the mass differed by under 4% of the mass for nine in ten."], "members": [{"member": "V", "r²SCAN": 8.0, "LAK": 8.0}, {"member": "Nb", "HSE06": 0.0, "r²SCAN": 4.0, "TASK": 4.0, "LAK": 4.0}, {"member": "Ta", "HSE06": 1.0, "r²SCAN": 5.0, "TASK": 6.0, "LAK": 5.0}], "agreement": {"margin": 8.0, "all methods": {"on_each_member's_sign": {"agree": 0, "disagree": 0, "too_close_to_tell": 3}, "on_each_pair's_order": {"agree": 0, "disagree": 0, "too_close_to_tell": 3}}, "LAK against r²SCAN": {"on_each_member's_sign": {"agree": 0, "disagree": 0, "too_close_to_tell": 3}, "on_each_pair's_order": {"agree": 0, "disagree": 0, "too_close_to_tell": 3}, "mean_difference": 0.0, "mean_absolute_difference_as_percent_of_the_mean_size": null, "mean_absolute_difference_in_changes_between_members_as_percent_of_their_mean_size": null}, "HSE06 against r²SCAN": {"on_each_member's_sign": {"agree": 0, "disagree": 0, "too_close_to_tell": 2}, "on_each_pair's_order": {"agree": 0, "disagree": 0, "too_close_to_tell": 1}, "mean_difference": -4.0, "mean_absolute_difference_as_percent_of_the_mean_size": null, "mean_absolute_difference_in_changes_between_members_as_percent_of_their_mean_size": null}, "TASK against r²SCAN": {"on_each_member's_sign": {"agree": 0, "disagree": 0, "too_close_to_tell": 2}, "on_each_pair's_order": {"agree": 0, "disagree": 0, "too_close_to_tell": 1}, "mean_difference": 0.5, "mean_absolute_difference_as_percent_of_the_mean_size": null, "mean_absolute_difference_in_changes_between_members_as_percent_of_their_mean_size": null}}}]}